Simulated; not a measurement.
{"formula": "MgZrRh", "space_group": "Pnma", "property": "orbital make-up of the electronic states", "method": {"name": "r²SCAN, with Löwdin's projections of the states", "program": "our DFT code", "known_error": "In our tests on 61 crystals, our DFT code and VASP agreed within 0.05 eV on a centre and 1 point on a share nine times in ten, but another choice of orbitals often changes a share by 10 to 60% of itself, and typically moves a centre by 0.1 eV, or by 0.3 for an early metal's d and 0.7 for a metal's p."}, "notes": ["Our DFT code projects the states on free atoms' orbitals, made orthogonal by Löwdin's method, and our own script averages over energy, so counts and shares are approximate.", "A shell's centre is the mean energy of the middle 80% of its filled states, over all its element's atoms, and its marks are the means around their 10% and 90% points. Its count includes its share of the bonds, so a formally empty shell has one too.", "Energies are from the Fermi level, and states are counted down to −12 eV, or −17 for Zr 4d. A shell may have gaps between its marks, so its centre is a mean and needn't be a level. Weight in a distant band can pull a mark far out, and the centre too.", "Densities of states are of both spins, and are converged to about 5%, except beside narrow peaks and in dips. Those at the Fermi level are averaged over about 0.1 eV, so beside a steep edge they take in its tail.", "The rest of the states lies in shells that aren't named, such as most elements' outer s, or in no orbital, as between the atoms. Most metals' empty p shells aren't projected on, so their neighbours' counts and shares take in part of that weight."], "structure": {"cell": {"a": 6.416, "b": 4.322, "c": 8.001}, "sites": [["Mg", "4c", 0.1382, 0.25, 0.0592], ["Zr", "4c", 0.0366, 0.25, 0.6715], ["Rh", "4c", 0.224, 0.25, 0.3829]], "relaxed_in": "r²SCAN", "starting_structure": "a calculated one from the Alexandria database"}, "values": {"filled_shells": {"Zr 4d": {"electrons_per_atom": 3.1, "centre_eV": -2.16, "lower_mark_eV": -4.0, "upper_mark_eV": -0.3}, "Rh 4d": {"electrons_per_atom": 8.5, "centre_eV": -2.78, "lower_mark_eV": -3.8, "upper_mark_eV": -1.8}}, "states_at_the_fermi_level_per_eV_per_atom": 0.66, "mean_states_per_eV_per_atom_in_ranges_from_the_fermi_level": {"−1.5 to 0 eV": 0.52, "−0.3 to 0 eV": 0.69, "0 to 0.3 eV": 0.57, "0 to 1.5 eV": 0.65}, "shares_at_the_fermi_level_percent": {"Zr 4d": 54, "Rh 4d": 14, "the rest": 32}, "states_at_the_fermi_level_per_eV_per_atom_of_its_element": {"Zr 4d": 1.06, "Rh 4d": 0.29}}, "ground_state": {"method": "r²SCAN", "program": "our DFT code", "energy_above_hull_meV_per_atom": 34, "magnetic_order": "none"}, "notes_on_the_results": {"notes": ["Within 1.5 eV of the Fermi level the density of states, per eV and atom and averaged over about 0.1 eV, is highest (0.82) at +1.05 eV. It stays above half of that from −0.68 to +1.43 eV. Within 1.5 eV of the Fermi level it is lowest (0.33) at −0.90 eV.", "The remaining notes are on the crystal's structure and ground state.", "The crystal lies 34 meV per atom above another structure of this formula, one built by analogy with a form of MgRhGe, in space group Pnma too but with its atoms arranged differently."]}, "run_times": {"this_property": ["Our DFT code, r²SCAN single point with density of states (12 atoms, 240 k-points, 1,200-point k-mesh for the density of states): 50 s on 16 vCPUs (Intel Xeon)."]}}